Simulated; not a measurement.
{"formula": "GaSi23", "space_group": "Pm-3n", "property": "band gap", "method": {"name": "HSE06, without phonons or spin–orbit coupling", "program": "dft", "known_error": "In our tests HSE06 closed several narrow gaps, of up to 0.3 eV, and an optical one of 0.75 eV. A zero can also be false where the real crystal has a lower symmetry."}, "structure": {"cell": {"a": 10.19}, "sites": [["Ga", "2a", 0, 0, 0], ["Si", "6c", 0.25, 0, 0.5], ["Si", "16i", 0.1833, 0.1833, 0.1833], ["Si", "24k", 0, 0.3081, 0.1171]], "relaxed_in": "r²SCAN", "starting_structure": "a calculated one from the Alexandria database"}, "values": {"band_gap_eV": 0.0}, "ground_state": {"method": "r²SCAN", "program": "dft", "energy_above_hull_meV_per_atom": 132, "band_gap_eV": 0.0, "magnetic_order": "none"}, "notes_on_the_results": {"notes": ["The remaining notes are on the crystal's structure and ground state.", "The ground state's Fermi level lies about 0.3 eV above a gap of about 0.9 eV, with 2 electrons between them for every 48 atoms."]}, "run_times": {"this_property": ["HSE06 single point with band energies (48 atoms, 3×3×3 k-mesh, bands at 4 k-points): 6.2 min on 32 vCPUs (AMD EPYC)."]}}